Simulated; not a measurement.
{"series": "the O vacancy in a stack of amorphous Al₂O₃ on amorphous InGaZn₄O₇, by its depth at interface 2, amorphous InGaZn₄O₇ over amorphous Al₂O₃", "what_changes": "its depth, and with it the local bonds and strain, and the potential of any built-in field, which in a glass is an accident of this small cell", "about": "These values are gathered from the members' own records, and the series may have further members that aren't given here. A pair of members is compared in the methods that have both. The methods disagree on it if two put it in opposite orders, each by more than any stated margin, and it's otherwise too close to tell if one is within that margin. Signs are counted likewise. A percentage is null where the mean size is within the margin. Agreement between methods doesn't show that they're right.", "quantities": [{"quantity": "the level +2/+1, in eV over the valence edge of amorphous InGaZn₄O₇", "methods_and_checks": ["Plane-wave PAW DFT, with waves that fade out about a cutoff of 510 eV and end at 561, the one k-point (¼, ¼, ¼) and 0.01 eV of Gaussian smearing. The meta-GGA r²SCAN and the screened hybrid HSE06 each relaxed all the atoms, at a fixed lattice. Each cell is a periodic stack of 200 to 350 atoms or so, and a charge's images are corrected for in a model of layered dielectrics. Each charge has the lowest form that a search found near that site with the charge kept at the defect. Where a level lies outside the stack's gap, one of its charges is only metastable, and may lie several eV over a form that gives its carrier to the bands. A layer's band edges are calculated apart, in the same functional on a k-mesh, and lined up by the potential at its inner atoms. They are the bulk material's, and lack a thin layer's confinement, though a monolayer's are those of the lone sheet. A crystal's have r²SCAN's shift from spin–orbit coupling, which nothing else has, and a glass's lie in the tails of its bands. Against 10 measured levels of dangling bonds at Si and SiC under SiO₂, HSE06 was 0.58 eV off on average (28% of the gap). That failed our check, as it did no better between like cases than predicting no change. On Si its +1/0 levels were on average 0.31 eV too low (28%), and its 0/−1 levels 0.13 eV too high (12%). On SiC those of a C adatom over a second-layer C, which may not be the measured centre, were 2.01 eV too high (62%). Against 46 measured levels of main-group defects in bulk crystals, placed in the middle of such stacks' channels, HSE06 gave a value for 43, and was 0.13 eV off on average (7% of the gap). That missed our marks, but beat predicting no change between like cases. Against 24 measured levels of transition metals placed likewise, HSE06 was 0.18 eV off on average (13% of the gap). That passed our check. Against 9 measured levels in insulators, which are less surely assigned, HSE06 gave a value for 7, and was 0.54 eV off on average (8% of the insulator's calculated gap), mostly too low. That missed our marks, but beat predicting no change between like cases. Against 36 measured valence offsets at insulators, HSE06 was 0.73 eV off on average (36% of their size), mostly too low. That missed our marks, but beat predicting no change between like cases. HSE06's isotropic hyperfine couplings were a median of 22% from 9 measured ones. That missed our marks, but beat predicting no change between like cases. No vacancy was annealed. An ionic glass can close up around an ionised one, so charge +2 may reach lower forms, which would raise its levels. In two bulk cells of amorphous IGZO, anneals gained 0.5 to 0.9 eV, though much of that may have been the glass's own ageing."], "members": [{"member": "5.1 Å into the amorphous Al₂O₃ from interface 2, amorphous InGaZn₄O₇ over amorphous Al₂O₃ (at O210, which was bonded to three Al)", "note": "In HSE06 these two charges are never the lowest together.", "HSE06": 4.51, "HISS": 5.21, "TASK": 3.78, "r²SCAN": 3.48}, {"member": "3.9 Å into the amorphous Al₂O₃ from interface 2, amorphous InGaZn₄O₇ over amorphous Al₂O₃ (at O201, which was bonded to four Al)", "note": "In HSE06 these two charges are never the lowest together. In r²SCAN charge +2 lies 0.66 eV lower, by its relaxation alone, once the defect has moved to a site nearby, which isn't counted here.", "HSE06": 4.19, "HISS": 4.9, "TASK": 3.33, "r²SCAN": 3.22}, {"member": "3.0 Å into the amorphous Al₂O₃ from interface 2, amorphous InGaZn₄O₇ over amorphous Al₂O₃ (at O204, which was bonded to three Al)", "note": "In HSE06 these two charges are never the lowest together. In HSE06 these atoms have left their sites in the clean stack, by up to 1.7 Å: in charge +2, O113. The energies and levels of such a charge include that rearrangement. In HSE06's charge +2 the atoms that have moved or rebonded reach nearly or right across the cell, so that form may need its own periodic images. A cell of twice the area gave no check of it.", "HSE06": 3.91, "HISS": 4.4, "TASK": 2.97, "r²SCAN": 2.81}, {"member": "2.1 Å into the amorphous Al₂O₃ from interface 2, amorphous InGaZn₄O₇ over amorphous Al₂O₃ (at O129, which was bonded to three Al)", "note": "In HSE06 these two charges are never the lowest together. In r²SCAN charge +2 lies 0.26 eV lower, by its relaxation alone, once the defect has moved to a site nearby, which isn't counted here. In HSE06's charge +1 and 0 the atoms that have moved or rebonded reach nearly or right across the cell, so that form may need its own periodic images. ", "HSE06": 3.54, "HISS": 4.06, "TASK": 3.09, "r²SCAN": 2.61}, {"member": "0.4 Å into the amorphous Al₂O₃ from interface 2, amorphous InGaZn₄O₇ over amorphous Al₂O₃ (at O109, which was bonded to two Al and one In)", "note": "In HSE06 these two charges are never the lowest together. In r²SCAN charge +2 lies 2.29 eV lower, by its relaxation alone, once the defect has moved to a site nearby, which isn't counted here. In HSE06's charge +2 the stack has rebonded well beyond the defect, and an atom over 5 Å away has moved by over 1 Å. Its energy and levels include that rearrangement. In HSE06's charge +2 the atoms that have moved or rebonded reach nearly or right across the cell, so that form may need its own periodic images. ", "HSE06": 3.66, "HISS": 4.44, "TASK": 2.16, "r²SCAN": 2.37}, {"member": "0.2 Å into the amorphous InGaZn₄O₇ from interface 2, amorphous InGaZn₄O₇ over amorphous Al₂O₃ (at O113, which was bonded to one Al, one In and one Zn)", "note": "In HSE06 these two charges are never the lowest together.", "HSE06": 2.71, "HISS": 3.37, "TASK": 2.02, "r²SCAN": 1.71}, {"member": "1.4 Å into the amorphous InGaZn₄O₇ from interface 2, amorphous InGaZn₄O₇ over amorphous Al₂O₃ (at O226, which was bonded to two In and two Zn)", "note": "In HSE06 these two charges are never the lowest together. In a cell of twice the area, charge +2 relaxed to other bonds, which is part of its change there.", "HSE06": 2.65, "HISS": 3.34, "r²SCAN": 1.63}, {"member": "2.6 Å into the amorphous InGaZn₄O₇ from interface 2, amorphous InGaZn₄O₇ over amorphous Al₂O₃ (at O139, which was bonded to three In)", "note": "In HSE06 these two charges are never the lowest together. A cell of twice the area moves HSE06's energy of charge +2 by -0.29 eV, so the values aren't converged to better than that. In a cell of twice the area, charge +2 relaxed to other bonds, which is part of its change there.", "HSE06": 2.4, "HISS": 3.12, "TASK": 1.65}, {"member": "3.8 Å into the amorphous InGaZn₄O₇ from interface 2, amorphous InGaZn₄O₇ over amorphous Al₂O₃ (at O83, which was bonded to one Ga, one In and one Zn)", "note": "In HSE06 these two charges are never the lowest together. In HSE06's charge +2 every held start rebonded, so that the defect left the site at which it was made, or spread into the glass. A level to a charge that stayed includes that rearrangement, which needn't be undone when the carrier returns. In r²SCAN charge +2 lies 2.91 eV lower, by its relaxation alone, once the defect has moved to a site nearby, which isn't counted here. In charge +2 the atoms ended in different forms in HSE06 and r²SCAN, so part of their difference is one of structure. In HSE06's charge +2 the atoms that have moved or rebonded reach nearly or right across the cell, so that form may need its own periodic images. A cell of twice the area gave no check of it.", "HSE06": 2.12, "HISS": 2.86, "TASK": 0.97, "r²SCAN": 0.93}, {"member": "5.0 Å into the amorphous InGaZn₄O₇ from interface 2, amorphous InGaZn₄O₇ over amorphous Al₂O₃ (at O108, which was bonded to three In, one Ga and one Zn)", "note": "In HSE06 these two charges are never the lowest together. A cell of twice the area moves HSE06's energy of charge +2 by +0.16 eV, so the values aren't converged to better than that.", "HSE06": 2.48, "HISS": 3.22, "TASK": 1.55, "r²SCAN": 1.46}, {"member": "6.7 Å into the amorphous InGaZn₄O₇ from interface 2, amorphous InGaZn₄O₇ over amorphous Al₂O₃ (at O71, which was bonded to one Ga, one In and one Zn)", "note": "In HSE06 these two charges are never the lowest together. In a cell of twice the area, charge +2 relaxed to other bonds, which is part of its change there.", "HSE06": 2.09, "HISS": 2.69, "TASK": 1.25, "r²SCAN": 1.16}]}, {"quantity": "the level +2/0, in eV over the valence edge of amorphous InGaZn₄O₇", "methods_and_checks": ["Plane-wave PAW DFT, with waves that fade out about a cutoff of 510 eV and end at 561, the one k-point (¼, ¼, ¼) and 0.01 eV of Gaussian smearing. The meta-GGA r²SCAN and the screened hybrid HSE06 each relaxed all the atoms, at a fixed lattice. Each cell is a periodic stack of 200 to 350 atoms or so, and a charge's images are corrected for in a model of layered dielectrics. Each charge has the lowest form that a search found near that site with the charge kept at the defect. Where a level lies outside the stack's gap, one of its charges is only metastable, and may lie several eV over a form that gives its carrier to the bands. A layer's band edges are calculated apart, in the same functional on a k-mesh, and lined up by the potential at its inner atoms. They are the bulk material's, and lack a thin layer's confinement, though a monolayer's are those of the lone sheet. A crystal's have r²SCAN's shift from spin–orbit coupling, which nothing else has, and a glass's lie in the tails of its bands. Against 10 measured levels of dangling bonds at Si and SiC under SiO₂, HSE06 was 0.58 eV off on average (28% of the gap). That failed our check, as it did no better between like cases than predicting no change. On Si its +1/0 levels were on average 0.31 eV too low (28%), and its 0/−1 levels 0.13 eV too high (12%). On SiC those of a C adatom over a second-layer C, which may not be the measured centre, were 2.01 eV too high (62%). Against 46 measured levels of main-group defects in bulk crystals, placed in the middle of such stacks' channels, HSE06 gave a value for 43, and was 0.13 eV off on average (7% of the gap). That missed our marks, but beat predicting no change between like cases. Against 24 measured levels of transition metals placed likewise, HSE06 was 0.18 eV off on average (13% of the gap). That passed our check. Against 9 measured levels in insulators, which are less surely assigned, HSE06 gave a value for 7, and was 0.54 eV off on average (8% of the insulator's calculated gap), mostly too low. That missed our marks, but beat predicting no change between like cases. Against 36 measured valence offsets at insulators, HSE06 was 0.73 eV off on average (36% of their size), mostly too low. That missed our marks, but beat predicting no change between like cases. HSE06's isotropic hyperfine couplings were a median of 22% from 9 measured ones. That missed our marks, but beat predicting no change between like cases. No vacancy was annealed. An ionic glass can close up around an ionised one, so charge +2 may reach lower forms, which would raise its levels. In two bulk cells of amorphous IGZO, anneals gained 0.5 to 0.9 eV, though much of that may have been the glass's own ageing."], "members": [{"member": "5.1 Å into the amorphous Al₂O₃ from interface 2, amorphous InGaZn₄O₇ over amorphous Al₂O₃ (at O210, which was bonded to three Al)", "HSE06": 3.98, "HISS": 4.67, "TASK": 3.31, "r²SCAN": 3.06}, {"member": "3.9 Å into the amorphous Al₂O₃ from interface 2, amorphous InGaZn₄O₇ over amorphous Al₂O₃ (at O201, which was bonded to four Al)", "note": "In r²SCAN charge +2 lies 0.66 eV lower, by its relaxation alone, once the defect has moved to a site nearby, which isn't counted here.", "HSE06": 3.86, "HISS": 4.58, "TASK": 3.12}, {"member": "3.0 Å into the amorphous Al₂O₃ from interface 2, amorphous InGaZn₄O₇ over amorphous Al₂O₃ (at O204, which was bonded to three Al)", "note": "In HSE06 these atoms have left their sites in the clean stack, by up to 1.7 Å: in charge +2, O113. The energies and levels of such a charge include that rearrangement. In HSE06's charge +2 the atoms that have moved or rebonded reach nearly or right across the cell, so that form may need its own periodic images. A cell of twice the area gave no check of it.", "HSE06": 3.22, "HISS": 3.8, "TASK": 2.39, "r²SCAN": 2.26}, {"member": "2.1 Å into the amorphous Al₂O₃ from interface 2, amorphous InGaZn₄O₇ over amorphous Al₂O₃ (at O129, which was bonded to three Al)", "note": "In r²SCAN charge +2 lies 0.26 eV lower, by its relaxation alone, once the defect has moved to a site nearby, which isn't counted here. In HSE06's charge +1 and 0 the atoms that have moved or rebonded reach nearly or right across the cell, so that form may need its own periodic images. ", "HSE06": 2.84, "HISS": 3.43, "TASK": 2.33, "r²SCAN": 1.97}, {"member": "1.3 Å into the amorphous Al₂O₃ from interface 2, amorphous InGaZn₄O₇ over amorphous Al₂O₃ (at O135, which was bonded to two Al and one In)", "note": "In HSE06 these atoms have left their sites in the clean stack, by up to 2.2 Å: in charge 0, Al152. The energies and levels of such a charge include that rearrangement.", "HSE06": 3.3, "r²SCAN": 2.42}, {"member": "0.4 Å into the amorphous Al₂O₃ from interface 2, amorphous InGaZn₄O₇ over amorphous Al₂O₃ (at O109, which was bonded to two Al and one In)", "note": "In r²SCAN charge +2 lies 2.29 eV lower, by its relaxation alone, once the defect has moved to a site nearby, which isn't counted here. In HSE06's charge +2 the stack has rebonded well beyond the defect, and an atom over 5 Å away has moved by over 1 Å. Its energy and levels include that rearrangement. In HSE06's charge +2 the atoms that have moved or rebonded reach nearly or right across the cell, so that form may need its own periodic images. ", "HSE06": 2.92, "HISS": 3.57, "TASK": 1.75, "r²SCAN": 1.86}, {"member": "0.2 Å into the amorphous InGaZn₄O₇ from interface 2, amorphous InGaZn₄O₇ over amorphous Al₂O₃ (at O113, which was bonded to one Al, one In and one Zn)", "HSE06": 2.4, "HISS": 2.88, "TASK": 1.84, "r²SCAN": 1.54}, {"member": "1.4 Å into the amorphous InGaZn₄O₇ from interface 2, amorphous InGaZn₄O₇ over amorphous Al₂O₃ (at O226, which was bonded to two In and two Zn)", "note": "In a cell of twice the area, charge +2 relaxed to other bonds, which is part of its change there.", "HSE06": 2.32, "HISS": 2.96, "TASK": 1.3, "r²SCAN": 1.35}, {"member": "2.6 Å into the amorphous InGaZn₄O₇ from interface 2, amorphous InGaZn₄O₇ over amorphous Al₂O₃ (at O139, which was bonded to three In)", "note": "A cell of twice the area moves HSE06's energy of charge +2 by -0.29 eV, so the values aren't converged to better than that. In a cell of twice the area, charge +2 relaxed to other bonds, which is part of its change there.", "HSE06": 2.39, "HISS": 3.05, "r²SCAN": 1.43}, {"member": "3.8 Å into the amorphous InGaZn₄O₇ from interface 2, amorphous InGaZn₄O₇ over amorphous Al₂O₃ (at O83, which was bonded to one Ga, one In and one Zn)", "note": "In HSE06's charge +2 every held start rebonded, so that the defect left the site at which it was made, or spread into the glass. A level to a charge that stayed includes that rearrangement, which needn't be undone when the carrier returns. In r²SCAN charge +2 lies 2.91 eV lower, by its relaxation alone, once the defect has moved to a site nearby, which isn't counted here. In charge +2 the atoms ended in different forms in HSE06 and r²SCAN, so part of their difference is one of structure. In HSE06's charge +2 the atoms that have moved or rebonded reach nearly or right across the cell, so that form may need its own periodic images. A cell of twice the area gave no check of it.", "HSE06": 1.76, "HISS": 2.33, "TASK": 0.84, "r²SCAN": 0.77}, {"member": "5.0 Å into the amorphous InGaZn₄O₇ from interface 2, amorphous InGaZn₄O₇ over amorphous Al₂O₃ (at O108, which was bonded to three In, one Ga and one Zn)", "note": "A cell of twice the area moves HSE06's energy of charge +2 by +0.16 eV, so the values aren't converged to better than that.", "HSE06": 2.38, "HISS": 3.04, "TASK": 1.55, "r²SCAN": 1.43}, {"member": "6.7 Å into the amorphous InGaZn₄O₇ from interface 2, amorphous InGaZn₄O₇ over amorphous Al₂O₃ (at O71, which was bonded to one Ga, one In and one Zn)", "note": "In a cell of twice the area, charge +2 relaxed to other bonds, which is part of its change there.", "HSE06": 1.83, "HISS": 2.43, "TASK": 0.81, "r²SCAN": 0.9}]}, {"quantity": "the level +1/0, in eV over the valence edge of amorphous InGaZn₄O₇", "methods_and_checks": ["Plane-wave PAW DFT, with waves that fade out about a cutoff of 510 eV and end at 561, the one k-point (¼, ¼, ¼) and 0.01 eV of Gaussian smearing. The meta-GGA r²SCAN and the screened hybrid HSE06 each relaxed all the atoms, at a fixed lattice. Each cell is a periodic stack of 200 to 350 atoms or so, and a charge's images are corrected for in a model of layered dielectrics. Each charge has the lowest form that a search found near that site with the charge kept at the defect. Where a level lies outside the stack's gap, one of its charges is only metastable, and may lie several eV over a form that gives its carrier to the bands. A layer's band edges are calculated apart, in the same functional on a k-mesh, and lined up by the potential at its inner atoms. They are the bulk material's, and lack a thin layer's confinement, though a monolayer's are those of the lone sheet. A crystal's have r²SCAN's shift from spin–orbit coupling, which nothing else has, and a glass's lie in the tails of its bands. Against 10 measured levels of dangling bonds at Si and SiC under SiO₂, HSE06 was 0.58 eV off on average (28% of the gap). That failed our check, as it did no better between like cases than predicting no change. On Si its +1/0 levels were on average 0.31 eV too low (28%), and its 0/−1 levels 0.13 eV too high (12%). On SiC those of a C adatom over a second-layer C, which may not be the measured centre, were 2.01 eV too high (62%). Against 46 measured levels of main-group defects in bulk crystals, placed in the middle of such stacks' channels, HSE06 gave a value for 43, and was 0.13 eV off on average (7% of the gap). That missed our marks, but beat predicting no change between like cases. Against 24 measured levels of transition metals placed likewise, HSE06 was 0.18 eV off on average (13% of the gap). That passed our check. Against 9 measured levels in insulators, which are less surely assigned, HSE06 gave a value for 7, and was 0.54 eV off on average (8% of the insulator's calculated gap), mostly too low. That missed our marks, but beat predicting no change between like cases. Against 36 measured valence offsets at insulators, HSE06 was 0.73 eV off on average (36% of their size), mostly too low. That missed our marks, but beat predicting no change between like cases. HSE06's isotropic hyperfine couplings were a median of 22% from 9 measured ones. That missed our marks, but beat predicting no change between like cases. No vacancy was annealed. An ionic glass can close up around an ionised one, so charge +2 may reach lower forms, which would raise its levels. In two bulk cells of amorphous IGZO, anneals gained 0.5 to 0.9 eV, though much of that may have been the glass's own ageing."], "members": [{"member": "5.1 Å into the amorphous Al₂O₃ from interface 2, amorphous InGaZn₄O₇ over amorphous Al₂O₃ (at O210, which was bonded to three Al)", "note": "In HSE06 these two charges are never the lowest together.", "HSE06": 3.45, "HISS": 4.13, "TASK": 2.85, "r²SCAN": 2.65}, {"member": "3.9 Å into the amorphous Al₂O₃ from interface 2, amorphous InGaZn₄O₇ over amorphous Al₂O₃ (at O201, which was bonded to four Al)", "note": "In HSE06 these two charges are never the lowest together. In r²SCAN charge +2 lies 0.66 eV lower, by its relaxation alone, once the defect has moved to a site nearby, which isn't counted here.", "HSE06": 3.54, "HISS": 4.26, "TASK": 2.9}, {"member": "3.0 Å into the amorphous Al₂O₃ from interface 2, amorphous InGaZn₄O₇ over amorphous Al₂O₃ (at O204, which was bonded to three Al)", "note": "In HSE06 these two charges are never the lowest together. In HSE06 these atoms have left their sites in the clean stack, by up to 1.7 Å: in charge +2, O113. The energies and levels of such a charge include that rearrangement. In HSE06's charge +2 the atoms that have moved or rebonded reach nearly or right across the cell, so that form may need its own periodic images. A cell of twice the area gave no check of it.", "HSE06": 2.53, "HISS": 3.2, "TASK": 1.8, "r²SCAN": 1.7}, {"member": "2.1 Å into the amorphous Al₂O₃ from interface 2, amorphous InGaZn₄O₇ over amorphous Al₂O₃ (at O129, which was bonded to three Al)", "note": "In HSE06 these two charges are never the lowest together. In r²SCAN charge +2 lies 0.26 eV lower, by its relaxation alone, once the defect has moved to a site nearby, which isn't counted here. In HSE06's charge +1 and 0 the atoms that have moved or rebonded reach nearly or right across the cell, so that form may need its own periodic images. ", "HSE06": 2.15, "HISS": 2.8, "TASK": 1.57, "r²SCAN": 1.32}, {"member": "0.4 Å into the amorphous Al₂O₃ from interface 2, amorphous InGaZn₄O₇ over amorphous Al₂O₃ (at O109, which was bonded to two Al and one In)", "note": "In HSE06 these two charges are never the lowest together. In r²SCAN charge +2 lies 2.29 eV lower, by its relaxation alone, once the defect has moved to a site nearby, which isn't counted here. In HSE06's charge +2 the stack has rebonded well beyond the defect, and an atom over 5 Å away has moved by over 1 Å. Its energy and levels include that rearrangement. In HSE06's charge +2 the atoms that have moved or rebonded reach nearly or right across the cell, so that form may need its own periodic images. ", "HSE06": 2.17, "HISS": 2.71, "TASK": 1.34, "r²SCAN": 1.35}, {"member": "0.2 Å into the amorphous InGaZn₄O₇ from interface 2, amorphous InGaZn₄O₇ over amorphous Al₂O₃ (at O113, which was bonded to one Al, one In and one Zn)", "note": "In HSE06 these two charges are never the lowest together.", "HSE06": 2.09, "HISS": 2.4, "TASK": 1.66, "r²SCAN": 1.37}, {"member": "1.4 Å into the amorphous InGaZn₄O₇ from interface 2, amorphous InGaZn₄O₇ over amorphous Al₂O₃ (at O226, which was bonded to two In and two Zn)", "note": "In HSE06 these two charges are never the lowest together. In a cell of twice the area, charge +2 relaxed to other bonds, which is part of its change there.", "HSE06": 1.99, "HISS": 2.59, "TASK": 1.01, "r²SCAN": 1.06}, {"member": "2.6 Å into the amorphous InGaZn₄O₇ from interface 2, amorphous InGaZn₄O₇ over amorphous Al₂O₃ (at O139, which was bonded to three In)", "note": "In HSE06 these two charges are never the lowest together. A cell of twice the area moves HSE06's energy of charge +2 by -0.29 eV, so the values aren't converged to better than that. In a cell of twice the area, charge +2 relaxed to other bonds, which is part of its change there.", "HSE06": 2.38, "HISS": 2.98, "TASK": 1.53, "r²SCAN": 1.47}, {"member": "3.8 Å into the amorphous InGaZn₄O₇ from interface 2, amorphous InGaZn₄O₇ over amorphous Al₂O₃ (at O83, which was bonded to one Ga, one In and one Zn)", "note": "In HSE06 these two charges are never the lowest together. In HSE06's charge +2 every held start rebonded, so that the defect left the site at which it was made, or spread into the glass. A level to a charge that stayed includes that rearrangement, which needn't be undone when the carrier returns. In r²SCAN charge +2 lies 2.91 eV lower, by its relaxation alone, once the defect has moved to a site nearby, which isn't counted here. In charge +2 the atoms ended in different forms in HSE06 and r²SCAN, so part of their difference is one of structure. In HSE06's charge +2 the atoms that have moved or rebonded reach nearly or right across the cell, so that form may need its own periodic images. A cell of twice the area gave no check of it.", "HSE06": 1.4, "HISS": 1.81, "TASK": 0.7, "r²SCAN": 0.62}, {"member": "5.0 Å into the amorphous InGaZn₄O₇ from interface 2, amorphous InGaZn₄O₇ over amorphous Al₂O₃ (at O108, which was bonded to three In, one Ga and one Zn)", "note": "In HSE06 these two charges are never the lowest together. A cell of twice the area moves HSE06's energy of charge +2 by +0.16 eV, so the values aren't converged to better than that.", "HSE06": 2.29, "HISS": 2.85, "TASK": 1.55, "r²SCAN": 1.4}, {"member": "6.7 Å into the amorphous InGaZn₄O₇ from interface 2, amorphous InGaZn₄O₇ over amorphous Al₂O₃ (at O71, which was bonded to one Ga, one In and one Zn)", "note": "In HSE06 these two charges are never the lowest together. In a cell of twice the area, charge +2 relaxed to other bonds, which is part of its change there.", "HSE06": 1.56, "HISS": 2.17, "TASK": 0.37, "r²SCAN": 0.64}], "agreement": {"margin": 0.05, "HISS against HSE06": {"on_each_member's_sign": {"agree": 11, "disagree": 0}, "on_each_pair's_order": {"agree": 52, "disagree": 1, "too_close_to_tell": 2}, "mean_difference": 0.577, "mean_absolute_difference_as_percent_of_the_mean_size": 24.9, "mean_absolute_difference_in_changes_between_members_as_percent_of_their_mean_size": 18.0}, "TASK against HSE06": {"on_each_member's_sign": {"agree": 11, "disagree": 0}, "on_each_pair's_order": {"agree": 45, "disagree": 5, "too_close_to_tell": 5}, "mean_difference": -0.752, "mean_absolute_difference_as_percent_of_the_mean_size": 32.4, "mean_absolute_difference_in_changes_between_members_as_percent_of_their_mean_size": 31.9}, "r²SCAN against HSE06": {"on_each_member's_sign": {"agree": 10, "disagree": 0}, "on_each_pair's_order": {"agree": 39, "disagree": 0, "too_close_to_tell": 6}, "mean_difference": -0.843, "mean_absolute_difference_as_percent_of_the_mean_size": 38.3, "mean_absolute_difference_in_changes_between_members_as_percent_of_their_mean_size": 13.1}}}, {"quantity": "the formation energy of charge +2, in eV, with atoms exchanged with their elements and the Fermi level at the valence edge of amorphous InGaZn₄O₇"}, {"quantity": "the formation energy of charge +1, in eV, with atoms exchanged with their elements and the Fermi level at the valence edge of amorphous InGaZn₄O₇"}, {"quantity": "the formation energy of charge 0, in eV, with atoms exchanged with their elements"}]}